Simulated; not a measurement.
{"formula": "Ba2Ca7", "space_group": "P-31m", "property": "Bader charges", "method": {"name": "r²SCAN, with Bader's analysis of the density", "program": "our DFT code", "known_error": "In our tests on over 100 crystals, our DFT code's and VASP's mean charges of an element differed by 0.01 e in the median, and by about 0.3 e at most, in perchlorates, where our DFT code's match a calculation with all the electrons."}, "notes": ["Sites are numbered by element in the order of the structure's list, and are given only where an element's atoms differ by 0.05 e or more.", "A Bader charge is not an oxidation state: in a salt it's usually smaller, and in an alloy it also counts how the atoms share the space.", "Our own script averages the atoms' charges, and gives any maximum of the density on a bond between two like atoms of a non-metal or metalloid to those atoms."], "caution": "Some of these results are doubtful; see the notes after them.", "structure": {"cell": {"a": 7.027, "c": 10.003}, "sites": [["Ba", "2c", "1/3", "2/3", 0], ["Ca", "1a", 0, 0, 0], ["Ca", "6k", 0.3276, 0, 0.3411]], "relaxed_in": "r²SCAN", "starting_structure": "a calculated one from the Alexandria database"}, "values": {"mean_charges_e": null}, "ground_state": {"method": "r²SCAN", "program": "our DFT code", "energy_above_hull_meV_per_atom": 33, "magnetic_order": "antiferromagnetic"}, "notes_on_the_results": {"notes": ["A run for this analysis departs from the ground state's: a moment differs by 0.42 μB. So one of the two isn't converged, or they are in different states. For that reason its figures, which follow, don't count as the crystal's values.", "Bader charges, in e, as each element's mean: Ba +0.32 and Ca −0.09.", "Where an element's atoms differ, their charges by site are: Ca1 −0.60 and Ca2 −0.01.", "The atoms' regions have mean volumes, in Å³, of: Ba 47.6 and Ca 47.5.", "The remaining notes are on the crystal's structure and ground state.", "DFT often gives a metal weak moments that the real one lacks, so this one's may not be real."]}, "run_times": {"this_property": ["Our DFT code, r²SCAN single point with Bader charges, 2 runs (18 atoms, 96 k-points, spin-polarised): 2.4 to 6.9 min each on 16 vCPUs (AMD EPYC)."]}}